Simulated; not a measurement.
{"material": "amorphous Ge₃₈As₃₁Se₃₁", "nominal_atomic_percent": {"As": 31.0, "Ge": 38.0, "Se": 31.0}, "how_its_cells_were_made": "A learned potential (a NEP) cooled 6 melts of about 100 atoms (starting temperature 1200 K) at 0.7 K/ps, under 0.3 GPa, and another, PET-MAD, annealed them. VASP, in r²SCAN+rVV10 without spin, then relaxed each glass's atoms and volume at 0 K. The melts were cooled under a load, which was chosen to bring six trial glasses near their measured densities. So fast a quench leaves more disorder than a real glass has, and the composition may really crystallise or unmix.", "cell": "Number 6 of 6. One cell's values scatter about the glass's.", "atoms_in_the_cell": {"As": 32, "Ge": 39, "Se": 32}, "structure": {"method": "A learned potential's quench, last relaxed in r²SCAN+rVV10 by our DFT code.", "cubic_cell_side_angstrom": 13.97, "positions_angstrom": {"As": [[4.87, 2.27, 6.45], [10.75, 6.25, 6.74], [2.22, 2.19, 0.21], [8.47, 1.48, 4.31], [5.25, 4.97, 9.57], [3.27, 13.97, 13.49], [4.91, 5.1, 4.6], [11.69, 0.78, 9.06], [1.39, 7.69, 12.3], [12.17, 3.15, 3.79], [0.28, 8.28, 6.6], [3.61, 3.02, 2.18], [0.77, 3.03, 8.73], [9.1, 2.48, 6.47], [10.41, 6.85, 4.36], [7.98, 3.73, 3.36], [13.11, 4.46, 0.48], [0.65, 0.94, 1.74], [12.38, 2.84, 7.92], [0.43, 4.49, 10.67], [5.86, 3.21, 11.22], [4.56, 0.81, 2.71], [9.37, 13.71, 11.8], [7.31, 3.4, 1.0], [0.06, 4.65, 3.58], [6.99, 1.51, 9.81], [10.79, 5.29, 0.84], [1.41, 1.56, 5.55], [7.32, 5.04, 8.26], [10.52, 5.23, 9.77], [1.12, 10.78, 1.56], [13.21, 6.04, 7.03]], "Ge": [[9.56, 3.39, 13.87], [1.78, 10.17, 9.79], [5.17, 13.81, 9.61], [6.02, 1.0, 4.68], [3.89, 7.32, 0.89], [2.21, 12.96, 7.27], [1.31, 8.71, 2.9], [4.53, 13.91, 7.25], [4.88, 7.16, 3.15], [12.88, 1.7, 5.74], [10.4, 10.48, 2.87], [1.92, 9.86, 13.38], [10.21, 10.62, 10.49], [0.25, 8.12, 10.05], [12.82, 3.32, 12.15], [12.68, 10.61, 0.28], [6.5, 1.03, 1.23], [12.85, 6.06, 9.52], [10.45, 3.44, 11.55], [10.14, 0.38, 7.26], [1.45, 2.66, 3.33], [9.63, 1.63, 10.15], [12.6, 2.3, 1.48], [6.97, 2.67, 7.66], [0.94, 0.96, 10.06], [10.28, 4.67, 3.19], [13.28, 8.05, 4.27], [5.7, 6.4, 11.51], [7.65, 11.04, 2.2], [2.74, 7.58, 6.34], [8.34, 12.26, 10.07], [9.3, 7.05, 10.76], [9.92, 8.53, 7.53], [9.3, 8.4, 0.16], [3.18, 0.51, 11.03], [3.09, 8.33, 10.68], [6.29, 6.26, 6.33], [13.39, 12.07, 3.16], [8.07, 7.38, 4.95]], "Se": [[11.63, 13.68, 5.44], [5.65, 0.32, 13.09], [8.49, 12.7, 7.72], [8.58, 9.56, 5.84], [1.65, 13.22, 4.93], [2.2, 6.8, 9.08], [3.44, 8.91, 4.21], [8.43, 10.68, 13.91], [8.19, 13.51, 1.89], [11.43, 12.41, 11.52], [7.87, 6.18, 12.45], [0.13, 13.28, 8.51], [1.67, 6.77, 1.54], [5.38, 8.66, 11.07], [2.82, 10.65, 7.69], [6.04, 11.68, 10.18], [10.72, 8.64, 11.95], [3.48, 2.86, 11.01], [10.69, 1.35, 0.43], [4.99, 8.03, 7.25], [11.47, 12.38, 1.59], [12.23, 10.32, 4.62], [4.18, 9.6, 0.29], [4.35, 5.54, 13.32], [1.68, 11.62, 11.7], [8.12, 8.31, 9.12], [5.73, 12.73, 5.53], [11.51, 10.01, 8.54], [13.65, 1.04, 12.12], [7.16, 7.75, 2.76], [11.51, 8.74, 1.48], [2.78, 5.31, 5.58]]}}, "density": {"method": "The volume that VASP's r²SCAN+rVV10 gave after the learned potential's quench.", "known_error": "It was about 4% under the measured density in 32 chalcogenide glasses and films.", "g_per_cm3": 4.72}, "thermal_conductivity": {"method": "Calculated by the harmonic theory of Allen and Feldman, in r²SCAN+rVV10 without spin, by our plane-wave PAW DFT code. That relaxed the cell's atoms again at its volume, to 0.003 eV/Å, and found its force constants by perturbation theory, at 300 eV and Γ. They were interpolated to 4×4×4 wavevectors. The long-ranged forces of the Born charges are left out in this cell, where the filled and empty levels at that k-point, which may be a defect's, lie within 0.5 eV, and the levels there are smeared by 0.05 eV. A mode's diffusivity sums its couplings to the others by the heat flux, and we gave that sum's delta function a Gaussian's standard deviation of 0.46 meV, which is four spacings of the lower half of the modes. The modes have Bose–Einstein statistics, and the structure is frozen at every temperature. Anharmonicity, the long free paths of sound waves, any electrons' heat and a film's interfaces are left out.", "known_error": "It usually reads low, and it failed its check on changes. For about 35 chalcogenide glasses and films at room temperature, it gave a median of about 0.75 of the measured value, and 0.6 to 1.15 for eight in ten. Most bulk selenides read about 0.7, as did Ge₂Sb₂Te₅, the best-measured film, while one laboratory's films and two Te-rich glasses mostly read high. It followed the changes among bulk Ge–Ga–Se glasses, but among like tellurides it did worse than assuming none. Other temperatures are unchecked, and many such glasses soften or crystallise below 600 K.", "at_300_k_w_per_m_k": 0.188, "along_x_y_and_z_at_300_k_w_per_m_k": [0.193, 0.141, 0.232], "by_temperature_w_per_m_k": {"100 K": 0.166, "150 K": 0.179, "200 K": 0.184, "250 K": 0.187, "300 K": 0.188, "400 K": 0.19, "500 K": 0.191, "600 K": 0.191}}, "run_times": ["r²SCAN+rVV10 relaxation, perturbation theory and Allen–Feldman sums in our DFT code (103 atoms): 904 s on 16 vCPUs (AMD EPYC)."]}